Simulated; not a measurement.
{"material": "amorphous Si₀.₉La₀.₁O₁.₄₂N₀.₃₅ on 4H-SiC", "family": "amorphous insulators on GaN and silicon carbide", "design": {"channel": "4H-SiC", "host": "Si", "guest": "La", "share": 0.1, "nitrogen": 0.2}, "what": "one cell of amorphous Si₀.₉La₀.₁O₁.₄₂N₀.₃₅", "formula": "La4N14O57Si36", "method": "Quenched from the melt with the learned potential PET-MAD, which also gave the vibrations, and relaxed with its cell in r²SCAN (our DFT code). The gap with vibrations is from one snapshot, so its difference from the gap at rest is noisy. A gap is at Γ. It passes over one filled level for every 20 anions, and up to as many empty ones that are spread over fewer than ten atoms. The optical permittivity is from r²SCAN in VASP.", "check_against_measurements": {"summary": "Barriers for holes were compared with 18 photoemission values from three groups, mostly of simple oxides on GaN. A change of insulator within one group's values was 0.63 eV off, against 1.03 eV for predicting no change, but among the metal oxides alone it was hardly better than predicting no change. Barriers for electrons failed the same check (1.6 eV off, no better than no change), and oxynitrides, the interface's own dipole and the other properties are unchecked.", "properties": {"barrier for holes": {"bar": "missed, with an error in a change of 0.63 eV, where 0.5 was allowed and predicting no change gives 1.03", "least_change_taken_as_resolved": "0.65 eV"}}, "failed": {"barrier for electrons": "an error in a change of 1.63 eV, against a bar of 0.50 and 1.60 for predicting no change"}}, "known_limit": "Against 12 measured cases on GaN and SiC, ten of this method's conduction edges were within about 0.8 eV, as often high as low. MgO's was about 3 eV too low, and that of an oxide of Al and Ti 1.5 eV too high. So a change in the barrier for electrons between insulators was no better than predicting none.", "caveats": ["By our own rule, a cell is partly crystallised if its cations' strongest Bragg peak is over half a perfect crystal's. Glassy ones have 0.15 to 0.4 of it, and some lie between.", "The hybrid's gaps of these glasses can miss those of real films by about 2 eV either way. Silica's is 9.9 eV against a measured 8.9 (Afanas'ev and Stesmans, 2000), and MgO's barriers on GaN are 2.3 eV for holes and 0.1 for electrons, against a measured 1.2 and 2.8 (Supardan and colleagues, 2019)."], "quench_ps": 13.8, "partly_crystallised": false, "density_g_cm3": 2.765, "optical_permittivity_zz": 2.582, "gap_ev": {"r2scan": 3.586, "hse06": 5.089, "dielectric_dependent_pbe0": 7.119, "dielectric_dependent_pbe0_with_vibrations": 6.731}, "cations": {"La": {"anions_around": 5.0, "median_bond_angstrom": 2.388}, "Si": {"anions_around": 3.972, "median_bond_angstrom": 1.642}}, "largest_force_left_ev_angstrom": 0.035, "structure_from_learned_potential": {"lattice_angstrom": [[11.671, 0.0, 0.0], [0.0, 11.671, 0.0], [0.0, 0.0, 11.671]], "sites_fractional": [["La", 0.9227, 0.8198, 0.7866], ["N", 0.3848, 0.6347, 0.0301], ["N", 0.0888, 0.1832, 0.2033], ["Si", 0.2037, 0.1189, 0.1842], ["Si", 0.1203, 0.4119, 0.9399], ["Si", 0.3534, 0.5755, 0.6647], ["Si", 0.0512, 0.4491, 0.6828], ["N", 0.3786, 0.8015, 0.2257], ["O", 0.3241, 0.1574, 0.7091], ["O", 0.2532, 0.0995, 0.9183], ["O", 0.9787, 0.0512, 0.5771], ["N", 0.7776, 0.3926, 0.0316], ["Si", 0.733, 0.6988, 0.9309], ["O", 0.7905, 0.3532, 0.8127], ["Si", 0.4186, 0.0522, 0.7266], ["O", 0.6645, 0.5836, 0.735], ["O", 0.5968, 0.592, 0.4049], ["O", 0.6233, 0.2506, 0.9312], ["O", 0.8417, 0.9874, 0.4083], ["O", 0.5973, 0.9779, 0.436], ["Si", 0.5204, 0.3451, 0.9199], ["O", 0.1469, 0.9104, 0.9153], ["O", 0.5485, 0.2741, 0.5284], ["O", 0.0835, 0.5807, 0.6966], ["O", 0.5206, 0.061, 0.8176], ["O", 0.6171, 0.6385, 0.9719], ["Si", 0.872, 0.5044, 0.0145], ["O", 0.2355, 0.4864, 0.936], ["Si", 0.291, 0.2167, 0.9851], ["O", 0.9171, 0.2085, 0.7024], ["Si", 0.3896, 0.6627, 0.1771], ["N", 0.2078, 0.7412, 0.3772], ["O", 0.7503, 0.0666, 0.5891], ["Si", 0.0053, 0.4976, 0.1792], ["Si", 0.869, 0.08, 0.6619], ["Si", 0.2959, 0.8758, 0.135], ["Si", 0.34, 0.8024, 0.3739], ["La", 0.1481, 0.1886, 0.7312], ["Si", 0.7083, 0.7127, 0.6887], ["O", 0.9672, 0.1885, 0.3955], ["N", 0.7049, 0.171, 0.3816], ["O", 0.9185, 0.4342, 0.6503], ["N", 0.0159, 0.4557, 0.0286], ["Si", 0.4449, 0.2804, 0.4351], ["O", 0.0016, 0.7523, 0.9955], ["O", 0.0846, 0.8027, 0.6777], ["Si", 0.841, 0.3265, 0.6885], ["Si", 0.9674, 0.0544, 0.434], ["O", 0.4331, 0.7302, 0.4492], ["O", 0.4904, 0.3836, 0.3482], ["O", 0.316, 0.575, 0.2527], ["Si", 0.2047, 0.5978, 0.336], ["Si", 0.906, 0.7298, 0.1091], ["O", 0.8327, 0.5948, 0.9135], ["Si", 0.1607, 0.6987, 0.7178], ["O", 0.4355, 0.1448, 0.3946], ["N", 0.8902, 0.5849, 0.1377], ["Si", 0.2318, 0.4118, 0.5265], ["N", 0.4078, 0.5848, 0.8024], ["O", 0.9799, 0.383, 0.2551], ["O", 0.8159, 0.162, 0.9452], ["O", 0.3537, 0.9211, 0.0136], ["Si", 0.9737, 0.2415, 0.2626], ["Si", 0.3101, 0.6031, 0.9104], ["O", 0.1983, 0.7843, 0.0925], ["O", 0.365, 0.9353, 0.4112], ["O", 0.0631, 0.971, 0.3876], ["O", 0.3313, 0.9473, 0.7784], ["O", 0.6379, 0.2668, 0.1755], ["Si", 0.5348, 0.6587, 0.5089], ["Si", 0.278, 0.9624, 0.9037], ["N", 0.7159, 0.7859, 0.8182], ["O", 0.618, 0.7427, 0.584], ["O", 0.9429, 0.7972, 0.2198], ["O", 0.2848, 0.4566, 0.6511], ["O", 0.4556, 0.0228, 0.5966], ["Si", 0.5364, 0.5325, 0.7413], ["O", 0.118, 0.352, 0.5998], ["Si", 0.7204, 0.1654, 0.2271], ["La", 0.6743, 0.0307, 0.9496], ["O", 0.1709, 0.2819, 0.9589], ["Si", 0.7195, 0.0435, 0.4523], ["N", 0.5403, 0.433, 0.0355], ["Si", 0.4636, 0.0208, 0.4586], ["O", 0.8535, 0.203, 0.2051], ["O", 0.6675, 0.4801, 0.2221], ["N", 0.1857, 0.5076, 0.4408], ["O", 0.7908, 0.7747, 0.0373], ["Si", 0.763, 0.2858, 0.9308], ["O", 0.2749, 0.686, 0.641], ["O", 0.0712, 0.3859, 0.8081], ["Si", 0.1352, 0.7796, 0.9701], ["O", 0.0957, 0.5808, 0.242], ["O", 0.2351, 0.9868, 0.1945], ["O", 0.6869, 0.0548, 0.1521], ["N", 0.2008, 0.6976, 0.866], ["Si", 0.6065, 0.468, 0.3462], ["O", 0.3176, 0.3099, 0.4829], ["N", 0.4827, 0.5578, 0.6028], ["La", 0.0141, 0.7887, 0.3997], ["O", 0.5412, 0.4041, 0.7959], ["O", 0.7513, 0.2911, 0.5946], ["Si", 0.6795, 0.2809, 0.4778], ["O", 0.5237, 0.6241, 0.1804], ["O", 0.7045, 0.4009, 0.4172], ["O", 0.8362, 0.7252, 0.6374], ["Si", 0.5213, 0.5781, 0.048], ["O", 0.8648, 0.0033, 0.7737], ["O", 0.3984, 0.2792, 0.9296], ["Si", 0.658, 0.3907, 0.1189], ["O", 0.3083, 0.184, 0.1187]]}, "structure_after_r2scan": {"lattice_angstrom": [[11.749, -0.39, -0.165], [-0.39, 11.953, 0.067], [-0.165, 0.067, 11.455]], "sites_fractional": [["La", 0.9367, 0.8235, 0.7845], ["N", 0.3943, 0.6385, 0.0265], ["N", 0.0697, 0.1543, 0.1911], ["Si", 0.1877, 0.1012, 0.1825], ["Si", 0.1205, 0.4063, 0.9331], ["Si", 0.3505, 0.5744, 0.6579], ["Si", 0.0525, 0.4423, 0.6717], ["N", 0.3932, 0.814, 0.2187], ["O", 0.3208, 0.1663, 0.7017], ["O", 0.2346, 0.1025, 0.9136], ["O", 0.979, 0.0649, 0.5805], ["N", 0.7721, 0.3907, 0.0411], ["Si", 0.7462, 0.6876, 0.9312], ["O", 0.7985, 0.3523, 0.8251], ["Si", 0.4067, 0.0646, 0.7254], ["O", 0.6645, 0.5811, 0.7288], ["O", 0.5947, 0.5951, 0.4041], ["O", 0.6085, 0.2608, 0.9365], ["O", 0.829, 0.0048, 0.4089], ["O", 0.5894, 0.9914, 0.441], ["Si", 0.5107, 0.3518, 0.9246], ["O", 0.1441, 0.8977, 0.911], ["O", 0.5355, 0.2773, 0.5358], ["O", 0.0863, 0.5723, 0.6861], ["O", 0.5023, 0.0732, 0.8272], ["O", 0.6208, 0.6342, 0.9596], ["Si", 0.8749, 0.4953, 0.0126], ["O", 0.235, 0.4873, 0.9345], ["Si", 0.2778, 0.2159, 0.9882], ["O", 0.9128, 0.2114, 0.7095], ["Si", 0.4091, 0.6783, 0.1723], ["N", 0.2191, 0.7387, 0.3661], ["O", 0.7514, 0.063, 0.6025], ["Si", 0.0223, 0.4844, 0.1676], ["Si", 0.8738, 0.0816, 0.6711], ["Si", 0.2987, 0.8792, 0.1328], ["Si", 0.3512, 0.805, 0.3682], ["La", 0.144, 0.1884, 0.7084], ["Si", 0.7205, 0.7073, 0.6855], ["O", 0.9793, 0.1873, 0.3931], ["N", 0.7009, 0.1842, 0.3978], ["O", 0.9172, 0.4259, 0.6469], ["N", 0.0142, 0.4464, 0.0148], ["Si", 0.4349, 0.2813, 0.4359], ["O", 0.0111, 0.7354, 0.9949], ["O", 0.0904, 0.7902, 0.6626], ["Si", 0.8388, 0.3226, 0.698], ["Si", 0.9619, 0.0569, 0.4348], ["O", 0.4459, 0.7402, 0.4442], ["O", 0.4859, 0.3848, 0.3502], ["O", 0.3417, 0.5912, 0.2575], ["Si", 0.2205, 0.5994, 0.3238], ["Si", 0.9232, 0.71, 0.1144], ["O", 0.8331, 0.5833, 0.9127], ["Si", 0.1634, 0.6914, 0.7093], ["O", 0.4258, 0.1486, 0.3941], ["N", 0.9081, 0.5676, 0.1399], ["Si", 0.2307, 0.411, 0.5163], ["N", 0.407, 0.5853, 0.7989], ["O", 0.0052, 0.3686, 0.2436], ["O", 0.7873, 0.1622, 0.9531], ["O", 0.349, 0.9386, 0.0111], ["Si", 0.9765, 0.2318, 0.2553], ["Si", 0.3129, 0.603, 0.907], ["O", 0.2124, 0.776, 0.0867], ["O", 0.3642, 0.9355, 0.4099], ["O", 0.0505, 0.9708, 0.3984], ["O", 0.314, 0.9605, 0.7717], ["O", 0.6322, 0.2763, 0.1884], ["Si", 0.5379, 0.6633, 0.5059], ["Si", 0.2663, 0.9715, 0.8999], ["N", 0.7384, 0.775, 0.817], ["O", 0.629, 0.743, 0.5822], ["O", 0.9651, 0.7758, 0.2277], ["O", 0.2824, 0.4524, 0.6465], ["O", 0.4503, 0.0333, 0.599], ["Si", 0.5324, 0.5363, 0.7397], ["O", 0.1094, 0.3536, 0.5808], ["Si", 0.7108, 0.1792, 0.2428], ["La", 0.6361, 0.0428, 0.9772], ["O", 0.1657, 0.2842, 0.9688], ["Si", 0.7147, 0.055, 0.4621], ["N", 0.5378, 0.4391, 0.0418], ["Si", 0.4586, 0.0291, 0.4592], ["O", 0.8442, 0.2088, 0.2128], ["O", 0.6666, 0.4863, 0.2305], ["N", 0.1988, 0.5106, 0.4308], ["O", 0.8056, 0.75, 0.0478], ["Si", 0.7497, 0.2868, 0.9397], ["O", 0.2758, 0.6804, 0.633], ["O", 0.0804, 0.3772, 0.7962], ["Si", 0.1427, 0.7676, 0.965], ["O", 0.126, 0.566, 0.2156], ["O", 0.2246, 0.9743, 0.1927], ["O", 0.6623, 0.0687, 0.1743], ["N", 0.2058, 0.6936, 0.8596], ["Si", 0.6036, 0.4717, 0.3543], ["O", 0.3079, 0.3084, 0.4769], ["N", 0.4781, 0.5638, 0.5982], ["La", 0.0357, 0.7851, 0.4149], ["O", 0.5302, 0.4107, 0.798], ["O", 0.7348, 0.2857, 0.6148], ["Si", 0.6674, 0.2876, 0.4919], ["O", 0.5421, 0.6447, 0.1735], ["O", 0.6951, 0.4096, 0.4362], ["O", 0.8464, 0.7218, 0.6323], ["Si", 0.5272, 0.5828, 0.0465], ["O", 0.8948, 0.004, 0.7803], ["O", 0.3887, 0.2805, 0.9372], ["Si", 0.6547, 0.3972, 0.1268], ["O", 0.294, 0.173, 0.122]]}, "run_times": ["r²SCAN and HSE06 on the channel's crystal in our DFT code (8 atoms): 8 s on 16 vCPUs (Intel Xeon).", "melt, quench and vibrations of the glass with PET-MAD, 6 runs (111 atoms): 949 to 2,438 s each on 4 vCPUs (AMD EPYC, Intel Xeon).", "r²SCAN relaxation of the glass in our DFT code, 6 runs (111 atoms): 104 to 341 s each on 16 vCPUs (AMD EPYC, Intel Xeon).", "levels of the glass in our DFT code, once with HSE06 and twice with dielectric-dependent PBE0, 6 runs (111 atoms): 205 to 1,278 s each on 16 vCPUs (AMD EPYC, Intel Xeon).", "melt and quench of the insulator on the channel with PET-MAD, 10 runs (287 atoms): 772 to 1,752 s each on 16 vCPUs (AMD EPYC, Intel Xeon).", "r²SCAN relaxation of the stack in our DFT code, 10 runs (383 atoms): 191 to 485 s each on 16 vCPUs (AMD EPYC, Intel Xeon)."]}